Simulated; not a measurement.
{"molecule": "MoSF4", "what": "The cross section and rate for the ionisation of tetrafluorosulfidomolybdenum by electrons, with its polarisability, in the gas", "formula": "F4MoS", "about": "Each species is calculated as one molecule in vacuum, in its lowest form found. Molecules are chosen to fill series, and some have never been made.", "series": ["The ions of MoSFₙ, in the gas"], "method": {"structure": "The lowest form found of the neutral, a singlet, from starts that the learned potential OrbMol-v2 proposed. It was relaxed in ωB97X-D3(BJ), in PySCF.", "cross_section": "The binary-encounter-Bethe (BEB) model of Kim and Rudd (Phys. Rev. A 50, 3954), a formula with no fitted constant, on the binding and kinetic energies of Hartree–Fock orbitals from PySCF 2.15.1. Those are in def2-TZVP. The level with the largest share (96%) of the orbital that ωB97X-D3(BJ)'s ion lacks is moved to ωB97M-V's vertical ionisation energy, as is any that lies above that, and the others keep Hartree–Fock's energies, which are often too deep. The rates depend strongly on those levels, so they're rougher than the peak. It's the total over all the ions that a collision gives, but leaves out excitation followed by autoionisation. Orbitals of like energies are listed together. Atoms beyond Ne have that basis uncontracted, and SBKJC core potentials, after Huo and Kim (Chem. Phys. Lett. 319, 576). Ionisation from those cores is left out.", "on_G₀W₀'s_levels": "The same sum, on ωB97X-D3(BJ)'s orbitals in that basis, with their binding energies from PySCF's G₀W₀ (density-fitted, by analytic continuation), and with no level moved. Each estimates a band of the photoelectron spectrum, without spin–orbit coupling, though beyond about 20 eV a real band often breaks up into satellites. Levels that DFT puts deeper than 40 eV only keep DFT's energies, and are marked so. A level's make-up is Löwdin's, in the free atoms' orbitals.", "dipole_and_polarisability": "ωB97M-V without its VV10 term, in PySCF, with all electrons in x2c-TZVPPall and diffuse functions. The polarisability is the electronic part alone, from the dipole in small static fields."}, "checks_against_measurements": ["On 1 measured peak cross section of a transition metal's compound, BEB on Hartree–Fock's levels is off by 0.30 Å² (2.0%), but that is too few to judge. BEB on G₀W₀'s levels is off by 9.7%.", "The rates, and the cross sections away from the peak, aren't checked.", "On 23 measured first photoelectron bands of transition metals' compounds (mostly closed shells), G₀W₀ is off by a mean of 0.25 eV (2.6%) and at most 0.7 eV, which passes the limit of 5% that was set beforehand. Their deeper levels aren't checked.", "On 16 measured polarisabilities (of hydrides, halides, three metallocenes and OsO4), ωB97M-V is off by a mean of 0.31 Å³ (3.6%), which passes the limit of 6% that was set beforehand, as do its trends. It had no case like this one, so this counts as unchecked."], "vertical_ionisation_energy_eV": {"ωB97M-V": 11.94, "PBE0-D3(BJ)": 11.87, "r²SCAN-D4": 11.68, "B2GP-PLYP-D3(BJ)": 12.16, "CCSD(T)": 12.17}, "Hartree–Fock_orbitals_[binding_eV,kinetic_eV,electrons]": [[12.9, 32.5, 4, "moved to the ionisation energy"], [14.9, 34.7, 2], [17.1, 91.5, 2], [17.8, 86.9, 6], [18.3, 83.2, 4], [18.9, 78.7, 2], [19.8, 73.8, 4], [20.3, 74.0, 4], [21.1, 78.1, 2], [26.9, 16.9, 2], [42.6, 108.5, 4], [43.5, 104.8, 4], [57.8, 51.1, 6], [89.3, 33.4, 2], [716.2, 1013.4, 8]], "BEB_cross_section_Å²": {"12 eV": 0.00979, "15 eV": 0.535, "20 eV": 1.77, "30 eV": 4.88, "50 eV": 8.1, "70 eV": 9.37, "100 eV": 9.87, "200 eV": 8.83, "500 eV": 5.73, "1000 eV": 3.62}, "its_peak": {"eV": 104, "Å²": 9.88}, "BEB_rate_coefficient_for_Maxwellian_electrons_m³_per_s": {"kT = 2 eV": {"value": 7.3e-17, "with_the_methods'_highest_and_lowest_ionisation_energies": [6.4e-17, 8.5e-17]}, "kT = 3 eV": {"value": 8.1e-16, "with_the_methods'_highest_and_lowest_ionisation_energies": [7.4e-16, 8.9e-16]}, "kT = 5 eV": {"value": 7e-15, "with_the_methods'_highest_and_lowest_ionisation_energies": [6.7e-15, 7.4e-15]}, "kT = 10 eV": {"value": 4.7e-14, "with_the_methods'_highest_and_lowest_ionisation_energies": [4.6e-14, 4.9e-14]}}, "on_G₀W₀'s_levels": {"G₀W₀_levels_[binding_eV,kinetic_eV,electrons,make-up]": [[12.1, 38.3, 4, "65% S 3p, 20% F 2p"], [13.6, 36.9, 2, "63% S 3p"], [14.4, 94.2, 2, "100% F 2p"], [15.1, 88.3, 6, "99% F 2p"], [15.5, 84.5, 4, "96% F 2p"], [16.1, 78.0, 2, "92% F 2p"], [16.9, 70.9, 4, "68% F 2p, 27% Mo 4d"], [17.3, 77.4, 2, "78% F 2p"], [17.5, 67.9, 2, "74% F 2p, 26% Mo 4d"], [18.1, 79.4, 2, "72% F 2p, 20% Mo 4d"], [22.5, 16.5, 2, "82% S 3s"], [36.0, 110.3, 4, "94% F 2s"], [36.9, 105.9, 4, "87% F 2s"], [50.8, 50.5, 6, "95% Mo 4p", "DFT's"], [77.9, 33.4, 2, "97% Mo 4s", "DFT's"], [674.5, 1012.9, 8, "100% F 1s", "DFT's"]], "BEB_cross_section_Å²": {"15 eV": 0.544, "20 eV": 2.64, "30 eV": 6.4, "50 eV": 10.1, "70 eV": 11.4, "100 eV": 11.9, "200 eV": 10.5, "500 eV": 6.73, "1000 eV": 4.23}, "its_peak": {"eV": 100, "Å²": 11.9}, "BEB_rate_coefficient_for_Maxwellian_electrons_m³_per_s": {"kT = 2 eV": 8.4e-17, "kT = 3 eV": 1e-15, "kT = 5 eV": 9.2e-15, "kT = 10 eV": 6.1e-14}, "agreement": "Its first level, at 12.10 eV, is 1% above ωB97M-V's vertical ionisation energy without its spin–orbit shift. Its peak is 21% above that on Hartree–Fock's levels, and its rate at kT = 3 eV is 27% above theirs."}, "in_ωB97M-V": {"dipole_moment_D": 1.9, "mean_polarisability_Å³": 9.18}, "atoms_in_ωB97X-D3(BJ)_Å": "Mo 0.000 0.000 0.000; S -0.021 -1.307 -1.571; F -0.825 -0.881 1.385; F 1.568 -0.332 0.897; F 0.834 1.512 -0.626; F -1.557 0.965 -0.136", "run_times": ["ωB97X-D3(BJ) relaxations of a neutral species, with its vibrations, and its single points in four functionals and with spin–orbit coupling, and its ions at that structure, its Hartree–Fock orbitals and its dipole in small fields, in PySCF (6 atoms): 697 s on 8 vCPUs (Intel Xeon).", "a repeat of a neutral's Hartree–Fock orbitals, in PySCF (6 atoms): 9 s on 16 vCPUs (Intel Xeon).", "ωB97X-D3(BJ) single points of a neutral and its cation, with the neutral's Hartree–Fock orbitals and G0W0 levels, in PySCF (6 atoms): 94 s on 4 vCPUs (Intel Xeon)."]}